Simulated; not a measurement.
{"series": "Loss of an alkene from X in MoX4, in the gas", "what_changes": "the ligand X", "about": "These values are gathered from the members' own records, and the series may have further members that aren't given here. A pair of members is compared in the methods that have both. The methods disagree on it if two put it in opposite orders, each by more than any stated margin, and it's otherwise too close to tell if one is within that margin. Signs are counted likewise. A percentage is null where the mean size is within the margin. Agreement between methods doesn't show that they're right.", "quantities": [{"quantity": "the reaction's enthalpy at 298 K, in kJ/mol", "methods_and_checks": ["Single points, in Gaussian bases, on PBE0-D3(BJ) structures, with shared vibrational and spin–orbit terms. CCSD(T) is in a triple-zeta basis, with MP2's correction to quadruple zeta. A member may never have been made. The check that follows covers only the members that are marked as within it. On 16 measured enthalpies of reductive elimination (of H2, CH4, SiH4 or a halogen, mostly from groups 13 and 14), ωB97M-V is off by a mean of 11 kJ/mol (3.7%), and passes the marks that were set beforehand."], "members": [{"member": "Mo(NEtMe)4 (X = NEtMe, ethylmethylamido)", "ωB97M-V": 88.4, "PBE0-D3(BJ)": 102.2, "r²SCAN-D4": 93.2, "ωB97M(2)": 92.2}, {"member": "Mo(NEt2)4 (X = NEt2, diethylamido)", "ωB97M-V": 80.7, "PBE0-D3(BJ)": 94.0, "r²SCAN-D4": 84.1, "ωB97M(2)": 84.2}, {"member": "Mo(OEt)4 (X = OEt, ethoxo)", "note": "In ωB97M-V the singlet of Mo(OH)(OEt)3 is only 10 kJ/mol higher, which is too little to be sure of its spin.", "ωB97M-V": 64.4, "PBE0-D3(BJ)": 77.9, "r²SCAN-D4": 69.8, "ωB97M(2)": 66.8}, {"member": "Mo(OiPr)4 (X = OiPr, isopropoxo)", "note": "The methods disagree on the spin of Mo(OiPr)4: the singlet is lower in ωB97M(2). Every value is for the triplet. In ωB97M-V the singlet of Mo(OH)(OiPr)3 is only 11 kJ/mol higher, which is too little to be sure of its spin.", "ωB97M-V": 71.5, "PBE0-D3(BJ)": 80.0, "r²SCAN-D4": 76.0, "ωB97M(2)": 76.3}, {"member": "Mo(OtBu)4 (X = OtBu, tert-butoxo)", "note": "Without the double hybrid the functionals' values of the barrier still span 63 kJ/mol, and no CCSD(T) decides between them. The methods disagree on the spin of Mo(OtBu)4: the triplet is lower in PBE0-D3(BJ) and r²SCAN-D4. Every value is for the singlet. In ωB97M-V the singlet of Mo(OH)(OtBu)3 is only 12 kJ/mol higher, which is too little to be sure of its spin. Its own record has more doubts.", "ωB97M-V": 69.7, "PBE0-D3(BJ)": 64.6, "r²SCAN-D4": 65.5, "ωB97M(2)": 85.1}], "agreement": {"margin": 4.0, "all methods": {"on_each_member's_sign": {"agree": 5, "disagree": 0}, "on_each_pair's_order": {"agree": 6, "disagree": 2, "too_close_to_tell": 2}}, "PBE0-D3(BJ) against ωB97M-V": {"on_each_member's_sign": {"agree": 5, "disagree": 0}, "on_each_pair's_order": {"agree": 7, "disagree": 1, "too_close_to_tell": 2}, "mean_difference": 8.8, "mean_absolute_difference_as_percent_of_the_mean_size": 14.5, "mean_absolute_difference_in_changes_between_members_as_percent_of_their_mean_size": 72.5}, "r²SCAN-D4 against ωB97M-V": {"on_each_member's_sign": {"agree": 5, "disagree": 0}, "on_each_pair's_order": {"agree": 8, "disagree": 1, "too_close_to_tell": 1}, "mean_difference": 2.78, "mean_absolute_difference_as_percent_of_the_mean_size": 6.0, "mean_absolute_difference_in_changes_between_members_as_percent_of_their_mean_size": 34.9}, "ωB97M(2) against ωB97M-V": {"on_each_member's_sign": {"agree": 5, "disagree": 0}, "on_each_pair's_order": {"agree": 8, "disagree": 0, "too_close_to_tell": 2}, "mean_difference": 5.98, "mean_absolute_difference_as_percent_of_the_mean_size": 8.0, "mean_absolute_difference_in_changes_between_members_as_percent_of_their_mean_size": 46.3}}}, {"quantity": "the saddle point's enthalpy over the separate reactants at 298 K, in kJ/mol", "methods_and_checks": ["Single points, in Gaussian bases, on PBE0-D3(BJ) structures, with shared vibrational and spin–orbit terms. CCSD(T) is in a triple-zeta basis, with MP2's correction to quadruple zeta. A member may never have been made. The check that follows covers only the members that are marked as within it. A check on 9 measured activation energies (of β-hydride elimination from alkyls of B, Al and Ga, and of the decay of SiH4, Si2H6 and GeH4) missed its marks, as only 5 gave a saddle in PBE0. With ωB97M-V added for such saddles, 9 of the same cases give one, and ωB97M-V is off by a mean of 10 kJ/mol (6.3%), and most on Si2H6, whose saddle lies under its products. Its changes between like molecules are 83% off, and too few are clear for a verdict."], "members": [{"member": "Mo(NEtMe)4 (X = NEtMe, ethylmethylamido)", "ωB97M-V": 279.2, "PBE0-D3(BJ)": 272.2, "r²SCAN-D4": 264.8, "ωB97M(2)": 279.8}, {"member": "Mo(NEt2)4 (X = NEt2, diethylamido)", "ωB97M-V": 275.1, "PBE0-D3(BJ)": 268.7, "r²SCAN-D4": 260.1, "ωB97M(2)": 276.1}, {"member": "Mo(OEt)4 (X = OEt, ethoxo)", "note": "In ωB97M-V the singlet of Mo(OH)(OEt)3 is only 10 kJ/mol higher, which is too little to be sure of its spin.", "ωB97M-V": 259.2, "PBE0-D3(BJ)": 251.1, "r²SCAN-D4": 234.7, "ωB97M(2)": 257.2}, {"member": "Mo(OtBu)4 (X = OtBu, tert-butoxo)", "note": "PBE0-D3(BJ) gave no saddle here that could be followed down to both sides, so for this barrier the structures and vibrations of the saddle and the reactants are ωB97M-V's. The saddle is a singlet, and leads to products of that spin or to their complex. Reaching the triplet product needs a change of spin, and a saddle in that spin may lie lower. Without the double hybrid the functionals' values of the barrier still span 63 kJ/mol, and no CCSD(T) decides between them. The methods disagree on the spin of Mo(OtBu)4: the triplet is lower in PBE0-D3(BJ) and r²SCAN-D4. Every value is for the singlet. The DFT code warned of the saddle in ωB97M-V (changed spin), so that method's value is less sure. The DFT code warned of the saddle in ωB97M(2) (changed spin), so that method's value is less sure. The DFT code warned of the saddle in r²SCAN-D4 (changed spin), so that method's value is less sure. Its own record has more doubts.", "ωB97M-V": 230.8, "PBE0-D3(BJ)": 209.6, "r²SCAN-D4": 167.8, "ωB97M(2)": 227.2}], "agreement": {"margin": 4.0, "all methods": {"on_each_member's_sign": {"agree": 4, "disagree": 0}, "on_each_pair's_order": {"agree": 5, "disagree": 0, "too_close_to_tell": 1}}, "PBE0-D3(BJ) against ωB97M-V": {"on_each_member's_sign": {"agree": 4, "disagree": 0}, "on_each_pair's_order": {"agree": 5, "disagree": 0, "too_close_to_tell": 1}, "mean_difference": -10.7, "mean_absolute_difference_as_percent_of_the_mean_size": 4.1, "mean_absolute_difference_in_changes_between_members_as_percent_of_their_mean_size": 28.2}, "r²SCAN-D4 against ωB97M-V": {"on_each_member's_sign": {"agree": 4, "disagree": 0}, "on_each_pair's_order": {"agree": 6, "disagree": 0}, "mean_difference": -29.2, "mean_absolute_difference_as_percent_of_the_mean_size": 11.2, "mean_absolute_difference_in_changes_between_members_as_percent_of_their_mean_size": 96.4}, "ωB97M(2) against ωB97M-V": {"on_each_member's_sign": {"agree": 4, "disagree": 0}, "on_each_pair's_order": {"agree": 5, "disagree": 0, "too_close_to_tell": 1}, "mean_difference": -1.0, "mean_absolute_difference_as_percent_of_the_mean_size": 0.7, "mean_absolute_difference_in_changes_between_members_as_percent_of_their_mean_size": 10.2}}}]}